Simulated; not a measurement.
{"formula": "In4As3P", "space_group": "P-43m", "property": "point defect", "of": {"defect": "Ce on In's site"}, "method": {"name": "r²SCAN+rVV10 supercell at one k-point, searched from several starting structures in PBEsol, corrected for its size, and set against HSE06's band edges", "program": "VASP 6.6.1, with our DFT code for the band edges and the permittivity, and pydefect 0.10.1 for the correction", "known_error": "Levels of a 4f shell weren't checked against measurement, but in r²SCAN Eu's lay 1.1 and 2.9 eV nearer the valence band, in two crystals, than an empirical model of spectra puts them; formation energies were 0.5 eV off for Schottky and Frenkel pairs, nearly all in halides, and a like calculation of neutral oxygen vacancies was 0.8 eV off."}, "notes": ["Charges from +1 to −3 were calculated, in a supercell of 48 atoms whose images lie 10.4 Å apart. There, at one mean-value k-point, away from Γ, VASP relaxed 26 defect structures with PBEsol, and then, with r²SCAN+rVV10, the best at each charge that the defect held. A relaxation stops, often at its first step in the second functional, once it is predicted to gain under 4 meV more in the first or 8 meV in the second, and that gain is counted. One that runs out of steps may have up to 50 meV left. The size correction (after Kumagai and Oba) uses a static permittivity of 13.9, from our DFT code's perturbation theory with r²SCAN. That functional gives this crystal a direct gap of only 0.37 eV, so the permittivity is a rough one, from a coarse k-mesh that avoids the points of high symmetry.", "Where Ce has a partly filled d or f shell, its levels are less sure, since r²SCAN misplaces such a shell. Spin–orbit coupling is left out, though it is strong in the f shell of Ce.", "Only the nearest neighbours are listed, so longer bonds may be left out."], "caution": "Some of these results are doubtful; see the notes after them.", "structure": {"cell": {"a": 6.032}, "sites": [["In", "4e", 0.246, 0.246, 0.246], ["As", "3c", 0, 0.5, 0.5], ["P", "1a", 0, 0, 0]], "relaxed_in": "r²SCAN+rVV10", "starting_structure": "an ordered model of a disordered alloy, made by putting other elements into a structure from the Materials Project or the Crystallography Open Database and relaxing it with the learned potential PET-OMat"}, "values": {"host_band_gap_eV": 0.65, "stable_charges": [0], "transition_levels": [], "formation_energy_with_fermi_level_at_valence_band_top_eV": {"+1": 2.2, "0": 2.11}, "formation_energy_with_fermi_level_in_mid_gap_eV": 2.11, "growth_for_these_energies": {"favours_the_defect": "most", "chemical_potentials_from_elements_at_0_K_eV": {"Ce": -2.76, "In": 0.0}, "in_equilibrium_with": ["solid InP from the Materials Project", "solid CeP from the Materials Project"]}, "unpaired_electrons": {"0": 1}}, "ground_state": {"method": "r²SCAN+rVV10", "program": "our DFT code", "energy_above_hull_meV_per_atom": 3, "magnetic_order": "none"}, "notes_on_the_results": {"notes": ["Aligned by the mean electrostatic potential, HSE06's valence-band top lies 0.16 eV below r²SCAN+rVV10's, and its conduction-band bottom 0.14 eV above r²SCAN+rVV10's, whose gap is 0.35 eV with the supercell's settings. Unless it is said below, a deep level stays put while those edges move, so its depth changes by that edge's shift.", "With r²SCAN+rVV10, VASP also ran the states that are stable or nearly so in a larger supercell, of 96 atoms whose images lie 14.8 Å apart, but not every run there finished and came to rest. So they all keep the first cell's energies.", "The defect is neutral at every Fermi level, with no level in the gap. No positive state was found to be stable in the gap (though the crossing (+1/0) lies only 0.09 eV inside the valence band).", "At a charge of 0, with one unpaired electron and 97% of the atoms' spin on one Ce, it has 1 P at 2.78 Å and 3 As at 2.87 Å, where In had 1 P at 2.57 Å and 3 As at 2.63 Å.", "At a charge of +1 it or the atoms near it can rearrange, but the best such structure that was found misses being stable by 0.09 eV where it comes nearest: it has 1 P at 2.68 Å and 3 As at 2.76 to 3.06 Å, where In had 1 P at 2.57 Å and 3 As at 2.63 Å, and lies 0.8 Å off the site.", "These energies put the crystal 3 meV per atom above its competing phases of other formulas, which is within the functional's error, so it is taken as level with them, which narrows the chemical potentials' range or fixes them.", "With the Fermi level at the valence-band top, the formation energy is 4.09 eV at a charge of −1, 6.06 eV at −2 and 8.40 eV at −3. By these runs those charges are never stable, and in a larger cell the defect may not keep them.", "Another form of this crystal is 1 meV per atom lower, so this one may be unstable to a distortion that this supercell can't hold.", "The remaining notes are on the crystal's structure and ground state.", "In r²SCAN+rVV10, a gap as narrow as this crystal's is often half the real one, or less."]}, "run_times": {"this_property": ["Our DFT code, r²SCAN single point, 2 runs (8 atoms): 6 s (54 k-points) and 9 s (256 k-points) on 4 vCPUs (AMD EPYC).", "Our DFT code, r²SCAN single point with band energies, 4 runs (8 atoms, 5×5×5 k-mesh): from 6 s (bands at 2 k-points) to 11 s (bands at 4 k-points) on 4 vCPUs (AMD EPYC), summing to 37 s.", "Our DFT code, HSE06 single point with band energies (8 atoms, 5×5×5 k-mesh, bands at 2 k-points): 53 s on 16 vCPUs (AMD EPYC).", "Our DFT code, r²SCAN DFPT permittivity and Born charges with their ground state (8 atoms, 54 k-points): 2.2 min on 4 vCPUs (AMD EPYC).", "Our DFT code, r²SCAN DFPT Γ-point phonons with their ground state (8 atoms, 54 k-points): 11 min on 4 vCPUs (AMD EPYC).", "pydefect, finite-size charge corrections, 40 runs: 1 to 3 s each on 4 vCPUs, summing to 85 s.", "Its runs, timed or not, include those on the perfect crystal, and any on an element, but not those behind its hull of competing phases."]}}